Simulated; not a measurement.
{"formula": "Ba2Cu3F10", "space_group": "C2/m", "property": "magnetic ground state among collinear orders", "method": {"name": "r²SCAN", "program": "dft", "known_error": "On insulators without a U in our tests, it told rightly whether a magnet has a net moment or is an antiferromagnet in 124 of 135, missed measured ordered moments by 0.4 μB on average, and gave an order to 9 of 22 that really have none. Its competing phases and elements may have used any of our builds. Put on one zero, their energies agreed within 0.13 meV per atom in nine of ten, but about one magnetic run in fifty ended in another state."}, "notes": ["The moments are spins alone, and a site's is that within a sphere whose radius is about 0.4 of its atom's shortest bond.", "A label such as Cu1 counts that element's sites, in the structure's order."], "caution": "Some of these results are doubtful; see the notes after them.", "structure": {"cell": {"a": 18.063, "b": 6.003, "c": 8.037, "beta": 110.85}, "sites": [["Ba", "4i", 0.1143, 0, 0.7315], ["Ba", "4i", 0.2113, 0, 0.3045], ["Cu", "4g", 0, 0.2438, 0], ["Cu", "4i", 0.3241, 0, 0.9821], ["Cu", "4i", 0.425, 0, 0.5401], ["F", "4e", 0.25, 0.25, 0], ["F", "4h", 0, 0.2826, 0.5], ["F", "4i", 0.0214, 0, 0.1975], ["F", "4i", 0.2702, 0, 0.7328], ["F", "4i", 0.364, 0, 0.2323], ["F", "4i", 0.4784, 0, 0.8166], ["F", "8j", 0.1081, 0.2285, 0.0271], ["F", "8j", 0.1524, 0.269, 0.4912]], "relaxed_in": "r²SCAN", "starting_structure": "a calculated one from the Alexandria database"}, "values": {"magnetic_order": "ferromagnetic", "kind_of_order_is_decided_in_this_method": false, "net_moment_μB_per_formula_unit": 3.0, "magnetisation_T": 0.17, "site_moments_μB": {"Cu1": 0.78, "Cu2": 0.77, "Cu3": 0.8, "F1": 0.05, "F2": 0.09, "F3": 0.05, "F4": 0.06, "F5": 0.07, "F6": 0.04, "F7": 0.07, "F8": 0.06}, "list_of_orders": [{"order": "spins opposed in none of the Cu1–Cu1 pairs at 2.93 Å, all of the Cu3–Cu3 pairs at 3.00 Å, none of the Cu2–Cu2 pairs at 4.10 Å and none of the Cu2–Cu3 pairs at 4.20 Å", "energy_meV_per_magnetic_atom": -0.3}, {"order": "parallel spins", "energy_meV_per_magnetic_atom": 0}, {"order": "spins opposed in all of the Cu1–Cu1 pairs at 2.93 Å, all of the Cu3–Cu3 pairs at 3.00 Å, half of the Cu2–Cu2 pairs at 4.10 Å and none of the Cu2–Cu3 pairs at 4.20 Å", "energy_meV_per_magnetic_atom": 0.1}, {"order": "spins opposed in none of the Cu1–Cu1 pairs at 2.93 Å, all of the Cu3–Cu3 pairs at 3.00 Å, all of the Cu2–Cu2 pairs at 4.10 Å and all of the Cu2–Cu3 pairs at 4.20 Å", "energy_meV_per_magnetic_atom": 4.4}]}, "ground_state": {"method": "r²SCAN", "program": "dft", "energy_above_hull_meV_per_atom": 22}, "notes_on_the_results": {"notes": ["By their coarse meshes of k-points, the list's energies can be several meV off.", "The magnetic order is undecided, since the lowest states are too close to rank with confidence. One of them has opposed spins and no net moment, and the values are for another. The pairs that F bridges at over 140° are Cu–F–Cu at 4.10 Å (180°) and 4.20 Å (175°).", "No state is clearly lower than this one, of those found from 43 collinear starts. The list's distances and energies, per Cu, are from rougher runs with fewer k-points, on the structure relaxed from parallel spins. With the full k-points, and relaxed only where that promised a gain, the best other state lies 0.3 meV per Cu lower. That is so slight that parallel spins are shown by convention. The list leaves out further states, from +0.6 up.", "Without a U, the gap in r²SCAN of a compound with moments on an open d shell can be several times too narrow."]}}